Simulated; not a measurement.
{"formula": "V2Fe3Co4", "space_group": "C2/m", "property": "orbital make-up of the electronic states", "method": {"name": "r²SCAN, with Löwdin's projections of the states", "program": "our DFT code", "known_error": "In our tests on 61 crystals, our DFT code and VASP agreed within 0.05 eV on a centre and 1 point on a share nine times in ten, but another choice of orbitals often changes a share by 10 to 60% of itself, and typically moves a centre by 0.1 eV, or by 0.3 for an early metal's d and 0.7 for a metal's p."}, "notes": ["Our DFT code projects the states on free atoms' orbitals, made orthogonal by Löwdin's method, and our own script averages over energy, so counts and shares are approximate.", "A shell's centre is the mean energy of the middle 80% of its filled states, over all its element's atoms, and its marks are the means around their 10% and 90% points. Its count includes its share of the bonds, so a formally empty shell has one too.", "Energies are from the Fermi level, and states are counted down to −12 eV, or −17 for V 3d. A shell may have gaps between its marks, so its centre is a mean and needn't be a level. Weight in a distant band can pull a mark far out, and the centre too.", "Densities of states are of both spins, and are converged to about 5%, except beside narrow peaks and in dips. Those at the Fermi level are averaged over about 0.1 eV, so beside a steep edge they take in its tail.", "The rest of the states lies in shells that aren't named, such as most elements' outer s, or in no orbital, as between the atoms. Most metals' empty p shells aren't projected on, so their neighbours' counts and shares take in part of that weight.", "The remaining notes are on the crystal's structure and ground state.", "r²SCAN puts the magnetic metals Cr, Fe and Co too low in energy beside many of their compounds, so one that has been made can seem unstable, most of all where that element is among its competing phases.", "r²SCAN can give a metal moments that are too large, or that the real one lacks, and can choose the wrong order."], "caution": "The crystal's structure or ground state is in some doubt; see the notes after the results.", "values": {"filled_shells": {"V 3d": {"electrons_per_atom": 4.0, "centre_eV": -2.5, "lower_mark_eV": -4.7, "upper_mark_eV": -0.5}, "Fe 3d": {"electrons_per_atom": 6.7, "centre_eV": -3.18, "lower_mark_eV": -5.1, "upper_mark_eV": -1.4}, "Co 3d": {"electrons_per_atom": 7.7, "centre_eV": -3.12, "lower_mark_eV": -5.0, "upper_mark_eV": -1.5}}, "states_at_the_fermi_level_per_eV_per_atom": 0.76, "mean_states_per_eV_per_atom_in_ranges_from_the_fermi_level": {"−1.5 to 0 eV": 0.62, "−0.3 to 0 eV": 0.68, "0 to 0.3 eV": 0.88, "0 to 1.5 eV": 1.33}, "shares_at_the_fermi_level_percent": {"Co 3d": 39, "V 3d": 30, "Fe 3d": 20, "the rest": 12}, "states_at_the_fermi_level_per_eV_per_atom_of_its_element": {"V 3d": 1.03, "Fe 3d": 0.45, "Co 3d": 0.67}}, "structure": {"cell": {"a": 8.982, "b": 2.915, "c": 8.536, "beta": 109.13}, "sites": [["V", "4i", 0.3328, 0, 0.7768], ["Fe", "2a", 0, 0, 0], ["Fe", "4i", 0.3367, 0, 0.4477], ["Co", "4i", 0.0037, 0, 0.6664], ["Co", "4i", 0.3349, 0, 0.1078]], "relaxed_in": "r²SCAN", "starting_structure": "a calculated one from the Alexandria database"}, "ground_state": {"method": "r²SCAN", "program": "our DFT code", "energy_above_hull_meV_per_atom": 120, "magnetic_order": "ferrimagnetic"}, "notes_on_the_results": {"notes": ["Within 1.5 eV of the Fermi level the density of states, per eV and atom and averaged over about 0.1 eV, is highest (1.82) at +1.40 eV. Within 1.5 eV of the Fermi level it is lowest (0.48) at −0.50 eV.", "The remaining notes are on the crystal's structure and ground state.", "The crystal's relaxation moved far from the starting structure."]}, "run_times": {"this_property": ["Our DFT code, r²SCAN single point with density of states (9 atoms, 13×13×13 k-mesh, 24×24×24 k-mesh for the density of states, spin-polarised): 5.8 min on 16 vCPUs (AMD EPYC)."]}}